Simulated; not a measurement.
{"formula": "Hf4Ga3", "space_group": "P6/mmm", "property": "electric field gradients and quadrupole couplings", "method": {"name": "r²SCAN", "program": "dft", "known_error": "In our tests on 74 crystals, 83 quadrupole couplings of various elements lay typically 10% from the measured ones, and within 25% four times in five, though small ones can be far off."}, "notes": ["The gradients are for atoms at rest. Vzz is the tensor's principal value of largest size. A coupling is the size of eQVzz/h, for the isotope's tabulated quadrupole moment Q (Stone, IAEA, INDC(NDS)-0833, 2021). A site's number counts its element's sites in the structure's order.", "Spin–orbit coupling is left out, which can move the gradients at and beside Hf. In our tests it moved some heavy elements' by next to nothing, and Bi's in Bi₂Se₃ by over half."], "caution": "Some of these results are doubtful; see the notes after them.", "values": {"sites": {"Hf1": {"Vzz_1e21_V_per_m2": 20.1, "asymmetry": 0.0, "isotope": "177Hf", "quadrupole_coupling_size_MHz": 1641, "highest_NQR_line_MHz": 352}, "Hf2": {"Vzz_1e21_V_per_m2": 23.0, "asymmetry": 0.0, "isotope": "177Hf", "quadrupole_coupling_size_MHz": 1874, "highest_NQR_line_MHz": 402}, "Ga": {"Vzz_1e21_V_per_m2": 6.13, "asymmetry": 0.92, "Vzz_axis": "at right angles to c", "isotope": "69Ga", "quadrupole_coupling_size_MHz": 25.4, "highest_NQR_line_MHz": 14.4}}}, "structure": {"cell": {"a": 5.296, "c": 5.317}, "sites": [["Hf", "2c", "1/3", "2/3", 0], ["Hf", "2e", 0, 0, 0.2418], ["Ga", "3g", 0.5, 0, 0.5]], "relaxed_in": "r²SCAN", "starting_structure": "a calculated one from the Alexandria database"}, "ground_state": {"method": "r²SCAN", "program": "dft", "energy_above_hull_meV_per_atom": 57, "magnetic_order": "none"}, "notes_on_the_results": {"notes": ["By Löwdin's projections, Ga's p orbital along the axis of Vzz holds 0.67 electrons, and the two across it 0.90 each on average. These counts move charge from anions to cations, so they compare only between sites with like neighbours, and to about 0.03 electron. In our tests such counts followed large changes of a gradient, but not always those of about 10%.", "At Hf1 and Hf2, a coarser mesh of k-points may change the gradient by up to a quarter, or by 0.04 × 10²¹ V/m² where it is small.", "Where the asymmetry is near 1, Vzz's sign and axis say little."]}, "run_times": {"this_property": ["r²SCAN single point with electric field gradients (7 atoms, 16×16×16 k-mesh): 16 s on 16 vCPUs (AMD EPYC).", "r²SCAN single point with electric field gradients (7 atoms, 12×12×12 k-mesh): 31 s on 4 vCPUs (AMD EPYC).", "r²SCAN single point (7 atoms, 10×10×10 k-mesh): 26 s on 4 vCPUs (AMD EPYC).", "Together these used 8.1 vCPU-minutes."]}}